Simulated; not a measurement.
{"formula": "Y3Zn2Al", "space_group": "P4/mmm", "property": "electric field gradients and quadrupole couplings", "method": {"name": "r²SCAN", "program": "dft", "known_error": "In our tests on 74 crystals, 83 quadrupole couplings of various elements lay typically 10% from the measured ones, and within 25% four times in five, though small ones can be far off."}, "notes": ["The gradients are for atoms at rest. Vzz is the tensor's principal value of largest size. A coupling is the size of eQVzz/h, for the isotope's tabulated quadrupole moment Q (Stone, IAEA, INDC(NDS)-0833, 2021). A site's number counts its element's sites in the structure's order."], "caution": "Some of these results are doubtful; see the notes after them.", "values": {"sites": {"Y1": {"Vzz_1e21_V_per_m2": 0.06, "asymmetry": 0.0}, "Y2": {"Vzz_1e21_V_per_m2": -0.63, "asymmetry": 0.0}, "Zn": {"Vzz_1e21_V_per_m2": 0.59, "asymmetry": 0.0, "isotope": "67Zn", "quadrupole_coupling_size_MHz": 1.73, "highest_NQR_line_MHz": 0.518}, "Al": {"Vzz_1e21_V_per_m2": -1.03, "asymmetry": 0.0, "Vzz_axis": "along c", "isotope": "27Al", "quadrupole_coupling_size_MHz": 3.65, "highest_NQR_line_MHz": 1.1}}}, "structure": {"cell": {"a": 3.559, "c": 10.846}, "sites": [["Y", "1a", 0, 0, 0], ["Y", "2g", 0, 0, 0.328], ["Zn", "2h", 0.5, 0.5, 0.163], ["Al", "1d", 0.5, 0.5, 0.5]], "relaxed_in": "r²SCAN", "starting_structure": "a calculated one from the Alexandria database"}, "ground_state": {"method": "r²SCAN", "program": "dft", "energy_above_hull_meV_per_atom": 6, "magnetic_order": "none"}, "notes_on_the_results": {"notes": ["By Löwdin's projections, Al's p orbital along the axis of Vzz holds 0.94 electrons, and the two across it 0.79 each on average. These counts move charge from anions to cations, so they compare only between sites with like neighbours, and to about 0.03 electron. In our tests an imbalance of under 0.2 electron followed the gradient poorly.", "At Y1, Y2 and Zn, a coarser mesh of k-points may change the gradient by up to a quarter, or by 0.04 × 10²¹ V/m² where it is small."]}, "run_times": {"this_property": ["r²SCAN single point with electric field gradients (6 atoms, 2,890 k-points): 8 s on 16 vCPUs (AMD EPYC).", "r²SCAN single point with electric field gradients (6 atoms, 1,296 k-points): 11 s on 4 vCPUs (AMD EPYC).", "r²SCAN single point (6 atoms, 600 k-points): 11 s on 4 vCPUs (AMD EPYC).", "Together these used 3.6 vCPU-minutes."]}}